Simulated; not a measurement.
{"formula": "ZnMn3O7", "space_group": "R-3", "property": "surface energy and band edges", "of": {"face": "(0 1 -1 5)", "termination": "O, with O (out of MnO) at 0.35 Å, O at 0.74 Å, Mn (out of MnO) at 0.97 Å, O at 1.13 Å and Mn at 1.35 Å beneath it as cut"}, "method": {"name": "r²SCAN+U (U = 1.7 eV on Mn) on a slab, with HSE06 for the band edges that are marked so", "program": "dft"}, "notes": ["The cut isn't flat, but goes round some atoms.", "The cut breaks 4.4 Mn–O (1.85 to 1.90 Å) and 4.4 Zn–O (1.95 to 1.96 Å) bonds per nm², for the two new faces together.", "With a U, the d or f electrons at a face may have several states, and no other was sought.", "The slab is bare and stoichiometric. A learned potential (PET-OMat) chose its cut and starting positions, from which r²SCAN+U relaxed it, with its middle held.", "The remaining notes are on the crystal's structure and ground state.", "In our tests on oxides, the gap in r²SCAN with a U missed measured ones by 0.5 eV on average, and was about as often too wide as too narrow.", "r²SCAN+U can choose the wrong magnetic order, or give one to a crystal that really has none."], "caution": "Some of these results are doubtful; see the notes after them.", "structure": {"cell": {"a": 7.561, "c": 14.253}, "sites": [["Zn", "6c", 0, 0, 0.1269], ["Mn", "18f", 0.0496, 0.2445, 0.6654], ["O", "6c", 0, 0, 0.2641], ["O", "18f", 0.0445, 0.2378, 0.4002], ["O", "18f", 0.0532, 0.2585, 0.9276]], "relaxed_in": "r²SCAN+U (U = 1.7 eV on Mn)", "starting_structure": "a calculated one from the Materials Project", "slab": {"atoms": 132, "thickness_A": 15.7, "surface_cell": {"a": 7.56, "b": 12.49, "gamma": 72.4}}}, "values": {"surface_energy_J_per_m2": null, "ionisation_energy_eV": null, "electron_affinity_eV": null}, "ground_state": {"method": "r²SCAN+U", "program": "dft", "energy_above_hull_meV_per_atom": 20, "magnetic_order": "ferromagnetic"}, "notes_on_the_results": {"notes": ["The slab, or the cell that it's set against, may not have kept the crystal's state of spins and orbitals, since the slab has under a quarter of that cell's gap. So its figures are unreliable, and none is given as a value."], "on_the_method": {"known_error": "None applies, since it gives no value."}}, "run_times": {"this_property": ["The learned potential PET-OMat, first guess at the structure, which DFT may not use (22 atoms): 11 s on 4 vCPUs (AMD EPYC).", "The learned potential PET-OMat, screening and relaxations of candidate slabs, 4 runs: from 1.9 min (at most 96 atoms, 1 face) to 6.7 min (at most 200 atoms, 7 faces) on 16 vCPUs, summing to 16 min.", "r²SCAN+U relaxation in a fixed cell, 10 runs (spin-polarised, cell with vacuum): from 35 s (66 atoms, 9 k-points, 5 steps) to 4.0 min (88 atoms, 6 k-points, 11 steps) on 16 vCPUs, summing to 25 min.", "r²SCAN+U single point, 17 runs (spin-polarised): from 17 s (66 atoms, 4 k-points, cell with vacuum) to 3.5 min (132 atoms, 12 k-points, cell with vacuum) on 16 vCPUs, summing to 23 min.", "r²SCAN+U single point, 2 runs (22 atoms, spin-polarised): 13 s (54 k-points) and 26 s (60 k-points) on 4 vCPUs (AMD EPYC).", "r²SCAN+U single point with band energies, 5 runs (spin-polarised, cell with vacuum): from 95 s (110 atoms, 9 k-points, bands at 8 k-points) to 5.7 min (132 atoms, 12 k-points, bands at 17 k-points) on 16 vCPUs (AMD EPYC), summing to 21 min.", "r²SCAN+U single point with band energies (22 atoms, 50 k-points, bands at 1 k-point, spin-polarised): 14 s on 4 vCPUs (AMD EPYC).", "HSE06 single point with band energies (22 atoms, 50 k-points, bands at 3 k-points, spin-polarised): 51 s on 16 vCPUs (AMD EPYC).", "HSE06 single point, 5 runs (spin-polarised, cell with vacuum): from 2.1 min (66 atoms, 4 k-points) to 17 min (88 atoms, 6 k-points) on 16 vCPUs (AMD EPYC), summing to 33 min.", "Together these used 32 vCPU-hours.", "These runs were for 5 cuts of its faces together."]}}